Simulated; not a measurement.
{"formula": "W3MoSe8", "space_group": "P-6m2", "property": "lattice thermal conductivity", "of": {"temperature_K": 300}, "method": {"name": "the phonons' Boltzmann equation with three-phonon, four-phonon and isotope scattering, and wave-like tunnelling between branches, on forces from r²SCAN+rVV10", "program": "The DFT code, phono3py 4.13 and FourPhonon 1.3, with our own scripts for the force constants", "known_error": "In our test of r²SCAN+rVV10 near 300 K on 14 crystals of layers or chains, and none of molecules, it was typically a factor of 1.4 from the measured value, and mostly too high."}, "notes": ["The conductivity is the ordered model's. Scattering by disorder is left out, so the disordered alloy's may be several times lower, above all where it mixes unlike masses.", "The conductivity is a mean over directions, for the perfect lattice as it is at 0 K, whether or not that survives to this temperature.", "The force constants were fitted to the forces in 90 randomly displaced supercells, with Born charges found by perturbation theory with r²SCAN.", "Across weak bonds the value is the least sure: in three layered crystals, other random supercells moved it by 11 to 24%, and the ratio of the best direction to the worst by up to 37%.", "The strongest bonds set the cubic forces' share, which says little of a loosely held atom.", "The carriers' medians are weighted by the heat that each mode carries, and that of the free path needn't be the product of the other two. These medians follow whichever modes still carry the heat, so more scattering can raise them.", "The carriers' speed along a direction is only its part that way, and the figures that name no direction are of the mean.", "Branches are counted from the lowest at each wavevector.", "The phonons' mesh has 675 wavevectors, and a listed mode's share of the heat is that of all its equivalent wavevectors together. The modes nearest Γ also stand for the longer waves that the mesh misses, so their shares, and those of the lowest frequencies, depend on the mesh.", "The grains' walls are taken to scatter every phonon.", "Wavevectors q are in the reciprocal axes of the conventional cell.", "The values leave out spin–orbit coupling."], "caution": "Some of these results are doubtful; see the notes after them.", "values": {"conductivity_W_per_m_K": 36, "conductivity_by_axis_W_per_m_K": {"a": 54, "b": 54, "c": 1.4}, "isotopically_pure_conductivity_W_per_m_K": 39, "conductivity_in_100_nm_grains_W_per_m_K": 15, "lattice_thermal_diffusivity_mm2_per_s": 20, "isochoric_heat_capacity_MJ_per_m3_K": 1.85, "heat_carriers": {"median_free_path_nm": 140, "median_speed_km_per_s": 2.6, "median_lifetime_ps": 48, "percent_of_heat_capacity_that_carries_half_the_heat": 3.8}, "heat_carriers_along_the_best_direction": {"median_speed_km_per_s": 2.2, "median_lifetime_ps": 48, "percent_of_heat_capacity_that_carries_half_the_heat": 2.5}, "heat_carriers_along_the_worst_direction": {"median_speed_km_per_s": 1.3, "median_lifetime_ps": 220, "percent_of_heat_capacity_that_carries_half_the_heat": 0.04}, "frequency_below_which_heat_is_carried_cm-1": {"50%": 70, "90%": 112}, "percent_of_heat_by_frequency_cm-1": {"0 to 40": 19, "40 to 60": 15, "60 to 80": 27, "80 to 100": 20, "100 to 120": 11, "120 to 140": 4, "over 140": 3}, "percent_of_heat_by_branch": {"1": 10, "2": 8, "3": 8, "4": 7, "5": 8, "6": 7, "7 to 36": 53}, "modes_that_carry_the_most_heat": [{"branch": 8, "at": "q = (1/15, 0, 0)", "equivalent_wavevectors": 6, "frequency_cm-1": 37, "speed_km_per_s": 4.5, "lifetime_ps": 130, "percent_of_heat": 2.6}, {"branch": 9, "at": "q = (1/15, 0, 1/3)", "equivalent_wavevectors": 12, "frequency_cm-1": 37, "speed_km_per_s": 3.0, "lifetime_ps": 94, "percent_of_heat": 1.9}, {"branch": 9, "at": "q = (1/15, 1/15, 1/3)", "equivalent_wavevectors": 12, "frequency_cm-1": 61, "speed_km_per_s": 4.0, "lifetime_ps": 81, "percent_of_heat": 1.6}, {"branch": 12, "at": "q = (1/15, 0, 1/3)", "equivalent_wavevectors": 12, "frequency_cm-1": 45, "speed_km_per_s": 4.4, "lifetime_ps": 72, "percent_of_heat": 1.6}, {"branch": 10, "at": "q = (1/15, 0, 1/3)", "equivalent_wavevectors": 12, "frequency_cm-1": 39, "speed_km_per_s": 4.1, "lifetime_ps": 86, "percent_of_heat": 1.6}, {"branch": 9, "at": "q = (2/15, 0, 1/3)", "equivalent_wavevectors": 12, "frequency_cm-1": 70, "speed_km_per_s": 3.9, "lifetime_ps": 84, "percent_of_heat": 1.5}, {"branch": 10, "at": "q = (1/15, 1/15, 1/3)", "equivalent_wavevectors": 12, "frequency_cm-1": 62, "speed_km_per_s": 3.9, "lifetime_ps": 80, "percent_of_heat": 1.3}, {"branch": 10, "at": "q = (2/15, 0, 1/3)", "equivalent_wavevectors": 12, "frequency_cm-1": 70, "speed_km_per_s": 3.9, "lifetime_ps": 84, "percent_of_heat": 1.3}], "heat_capacity_weighted_anharmonic_linewidth_percent_of_frequency": 0.23, "cubic_forces_at_classical_thermal_displacements_percent_of_harmonic": 12, "four_phonon_percent_of_heat_carrying_phonons_scattering": 2, "tunnelling_percent_of_conductivity": 0}, "structure": {"cell": {"a": 3.301, "c": 26.271}, "sites": [["W", "1a", 0, 0, 0], ["W", "2h", "1/3", "2/3", 0.2502], ["Mo", "1b", 0, 0, 0.5], ["Se", "2g", 0, 0, 0.1869], ["Se", "2g", 0, 0, 0.3136], ["Se", "2h", "1/3", "2/3", 0.0634], ["Se", "2h", "1/3", "2/3", 0.4369]], "relaxed_in": "r²SCAN+rVV10", "starting_structure": "an ordered model of a disordered alloy, made by putting other elements into a structure from the Materials Project or the Crystallography Open Database and relaxing it with the learned potential PET-OMat"}, "ground_state": {"method": "r²SCAN+rVV10", "program": "dft", "energy_above_hull_meV_per_atom": 1, "magnetic_order": "none"}, "notes_on_the_results": {"notes": ["The conductivity would be 3% higher without four-phonon scattering, and 17% lower in the relaxation-time approximation.", "Our own correction for the longest sound waves, which phono3py's mesh samples poorly, gives 5% of the conductivity.", "In its harmonic spectrum, by frozen waves, a mode at Γ or on the zone's boundary is too soft, beside the calculation's noise, to be sure of its frequency or that it's real.", "The remaining notes are on the crystal's structure and ground state.", "At its size, the gap in r²SCAN+rVV10 is typically 20 to 40% too narrow, by our tests, and can be under half the real one."]}, "run_times": {"this_property": ["Drawing of randomly displaced supercells: 1 s on 4 vCPUs (Intel Xeon).", "r²SCAN+rVV10 single point, 94 runs: from 9 s (36 atoms, 9 k-points) to 36 s (60 atoms, 10 k-points) on 16 vCPUs (AMD EPYC), summing to 33 min.", "r²SCAN DFPT permittivity and Born charges with their ground state (12 atoms, 200 k-points, 200-point k-mesh for the density and further k-points of its own for the field's response): 48 s on 16 vCPUs (AMD EPYC).", "phono3py and FourPhonon, phonon Boltzmann transport with three-phonon scattering and randomly sampled four-phonon processes, after a fit of force constants to given forces (12 atoms, 675 three-phonon q-points): 4.6 min on 16 vCPUs (AMD EPYC).", "Together these used 10 vCPU-hours."]}}